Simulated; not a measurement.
{"formula": "BaMg3Pb2", "space_group": "C2/m", "property": "electric field gradients and quadrupole couplings", "method": {"name": "r²SCAN", "program": "dft", "known_error": "In our tests on 74 crystals, 83 quadrupole couplings of various elements lay typically 10% from the measured ones, and within 25% four times in five, though small ones can be far off."}, "notes": ["The gradients are for atoms at rest. Vzz is the tensor's principal value of largest size. A coupling is the size of eQVzz/h, for the isotope's tabulated quadrupole moment Q (Stone, IAEA, INDC(NDS)-0833, 2021). A site's number counts its element's sites in the structure's order.", "Spin–orbit coupling is left out, which can move the gradients at and beside Pb. In our tests it moved some heavy elements' by next to nothing, and Bi's in Bi₂Se₃ by over half.", "We haven't compared a gradient at Pb1 and Pb2 with measurement, so the known error doesn't cover it."], "caution": "Some of these results are doubtful; see the notes after them.", "values": {"sites": {"Ba": {"Vzz_1e21_V_per_m2": 3.5, "asymmetry": 0.53, "isotope": "137Ba", "quadrupole_coupling_size_MHz": 20.0, "highest_NQR_line_MHz": 10.5}, "Mg1": {"Vzz_1e21_V_per_m2": 1.52, "asymmetry": 0.29, "Vzz_axis": "at 81° to its shortest bond (to Pb)", "isotope": "25Mg", "quadrupole_coupling_size_MHz": 7.32, "highest_NQR_line_MHz": 2.16}, "Mg2": {"Vzz_1e21_V_per_m2": -0.63, "asymmetry": 0.57, "Vzz_axis": "at 19° to its shortest bond (to Pb)", "isotope": "25Mg", "quadrupole_coupling_size_MHz": 3.04, "highest_NQR_line_MHz": 0.863}, "Mg3": {"Vzz_1e21_V_per_m2": -0.79, "asymmetry": 0.63, "Vzz_axis": "at 16° to its shortest bond (to Pb)", "isotope": "25Mg", "quadrupole_coupling_size_MHz": 3.78, "highest_NQR_line_MHz": 1.06}, "Pb1": {"Vzz_1e21_V_per_m2": 7.22, "asymmetry": 0.5}, "Pb2": {"Vzz_1e21_V_per_m2": 41.9, "asymmetry": 0.26}}}, "structure": {"cell": {"a": 18.394, "b": 4.783, "c": 9.093, "beta": 115.66}, "sites": [["Ba", "4i", 0.141, 0, 0.0541], ["Mg", "4i", 0.0488, 0, 0.3896], ["Mg", "4i", 0.3146, 0, 0.545], ["Mg", "4i", 0.4105, 0, 0.3471], ["Pb", "4i", 0.2022, 0, 0.7024], ["Pb", "4i", 0.483, 0, 0.812]], "relaxed_in": "r²SCAN", "starting_structure": "a calculated one from the Alexandria database"}, "ground_state": {"method": "r²SCAN", "program": "dft", "energy_above_hull_meV_per_atom": 16, "magnetic_order": "none"}, "notes_on_the_results": {"notes": ["At Ba, Pb1 and Pb2, a coarser mesh of k-points may change the gradient by up to a quarter, or by 0.04 × 10²¹ V/m² where it is small.", "The remaining notes are on the crystal's structure and ground state.", "Spin–orbit coupling takes the ground state's density of states at the Fermi level from 0.29 to 0.36 per eV per atom."]}, "run_times": {"this_property": ["r²SCAN single point with electric field gradients, 2 runs (12 atoms): 20 s (288 k-points) and 23 s (540 k-points) on 16 vCPUs (Intel Xeon)."]}}